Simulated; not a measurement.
{"formula": "Eu3RuO7", "space_group": "Cmcm", "property": "refractive index and optical absorption", "method": {"name": "r²SCAN by independent particles, moved to HSE06's gap, without excitons, local fields, phonons or spin–orbit coupling", "program": "dft", "known_error": "We have no test on magnets, and in our tests on 54 other crystals with direct gaps over 1.2 eV, it missed the refractive index measured below the gap by 3% on average."}, "notes": ["Spin–orbit coupling, which is left out, splits a partly filled f shell, and may change the gap and this spectrum markedly.", "The onsets share the error of HSE06's gap. In our one test on a magnet of a 4d or 5d metal HSE06's gap was about 2 eV wider than the measured one, and in 44 magnetic insulators of 3d metals it missed by 0.7 eV on average.", "The remaining notes are on the crystal's structure and ground state.", "r²SCAN puts Eu's filled 4f levels too high, which narrows the gap of a compound of divalent Eu or closes it, and its volume can be 5% too small. It also binds trivalent Eu too weakly, by about 0.6 eV for each Eu atom beyond its usual error, in our test against measurement.", "Beside the open 4f shell of trivalent Ce, Eu or Yb, the gap in r²SCAN usually opens at the 4f levels, and was 4 to 8 times too narrow in our tests on five oxides.", "r²SCAN can choose the wrong magnetic order, or give one to a crystal that really has none."], "caution": "Some of these results are doubtful; see the notes after them.", "structure": {"cell": {"a": 10.734, "b": 7.251, "c": 7.468}, "sites": [["Eu", "4a", 0, 0, 0], ["Eu", "8g", 0.2261, 0.3017, 0.25], ["Ru", "4b", 0, 0.5, 0], ["O", "4c", 0, 0.4172, 0.25], ["O", "8g", 0.1309, 0.0279, 0.25], ["O", "16h", 0.1263, 0.3118, 0.539]], "relaxed_in": "r²SCAN", "starting_structure": "a measured one from the Crystallography Open Database"}, "values": {"refractive_index_at_long_wavelengths": 2.44, "electronic_permittivity": 5.93, "refractive_index_at_589_nm": 2.71, "refractive_index_at_589_nm_by_polarisation": {"along a": 2.78, "along b": 2.72, "along c": 2.64}, "birefringence_at_long_wavelengths": 0.076, "birefringence_at_589_nm": 0.141, "abbe_number": null, "onset_of_direct_absorption_at_1_per_μm_eV": 2.41, "onset_above_band_gap_eV": 0.03, "onset_of_direct_absorption_at_10_per_μm_eV": 2.5, "direct_absorption_at_589_nm_per_μm": 0, "efficiency_of_an_ideal_solar_cell_0.5_μm_thick_by_direct_absorption_percent": 14.2}, "ground_state": {"method": "r²SCAN", "program": "dft", "energy_above_hull_meV_per_atom": 0, "magnetic_order": "antiferromagnetic"}, "notes_on_the_results": {"notes": ["Every transition is moved up by 1.95 eV, which makes the least direct gap 2.39 eV, as in HSE06. That is also its band gap, to within 0.02 eV.", "The transition across r²SCAN's least direct gap is forbidden or nearly so: its Kane energy 2|p|²/m is under 0.01 eV. The first transition at that point whose mean Kane energy is 1 eV or more lies 2.64 eV higher.", "The polarisations' onsets lie close together: their spread, from where one reaches 1 per μm to where all do, is 0.05 eV.", "Up to 9 eV, the mean ε₂, smoothed by 0.1 eV, has peaks of 3.4 at 2.6 eV, 5.1 at 3.8 eV and 5.4 at 5.1 eV.", "The mean index rises by 0.5231 from 656 to 486 nm, for an Abbe number of 3.3, which doesn't count, since the crystal absorbs at or near those wavelengths.", "Sunlight (AM1.5G) offers 7.8 mA/cm² above the band gap of 2.38 eV, of which a film 500 nm thick on a mirror, with no reflection at its front, absorbs 7.4. With only the radiative loss of a perfect absorber with that gap, a film's efficiency would be 14.2%. That is as uncertain as the absorption near the edge.", "The shift exceeds the gap that it corrects, so the strength of the absorption near the edge is uncertain. Where that absorption is strong, the index is uncertain too, even at long wavelengths. In a magnet one shift for all transitions is crude, and those within an ion's own shell, which colour many such crystals, are missing. r²SCAN misplaces the f levels of Eu, so the transitions from or to them are unreliable.", "HSE06 can hold up moments and open a false gap in a compound of a 4d or 5d metal that is really a metal, as many ruthenates and molybdates are.", "The remaining notes are on the crystal's structure and ground state.", "Its Eu has a moment of about 6 μB, which marks it as trivalent, or nearly so. The real trivalent ion has no moment in its ground state, since its orbital moment, which is left out here, cancels its spin. r²SCAN also puts its one empty majority-spin 4f level at or just above the Fermi level, which closes any real gap or makes it far too narrow.", "The ground state leaves out spin–orbit coupling, which is strong on Ru, and can change or remove the moments, and with them the order and any gap."]}, "run_times": {"this_property": ["HSE06 single point with band energies (44 atoms, 18 k-points, bands at 8 k-points, spin-polarised): 2.0 min on 32 vCPUs (AMD EPYC).", "r²SCAN single point with independent-particle optics (44 atoms, 64 k-points, 509 bands, k·p interpolation between the k-points, spin-polarised): 7.3 min on 16 vCPUs (Intel Xeon).", "r²SCAN single point with independent-particle optics (44 atoms, 64 k-points, 1 k-point for the optics, 214 empty bands, spin-polarised): 7.2 min on 16 vCPUs (Intel Xeon).", "Together these used 4.9 vCPU-hours."]}}